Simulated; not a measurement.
{"formula": "AgPd(IO3)3", "space_group": "P-1", "property": "formation and cohesive energy", "units": {"formation energy": "eV per atom", "cohesive energy": "eV per atom"}, "notes": ["The measured volume is a single paper's, mostly at room temperature, and other papers' can differ from it by 1 or 2%.", "These energies are for 0 K, without zero-point motion, and without spin–orbit coupling unless their method names it.", "The starting structure is a measured one from the Crystallography Open Database, with 28 atoms in the primitive cell.", "A method without structure_from relaxed the crystal itself. Its time sums all of its runs on this crystal, with any search of magnetic orders. A method with structure_from starts from that ground state, whose runs its time leaves out, and so does one with relaxed_again_from, which then relaxes the crystal by its own method. Runs on elements and free atoms, which many crystals share, are mostly left out too. Machines differ, so like runs' times can differ severalfold. K-points are counted before symmetry."], "caution": "Some of these results are doubtful; see the notes after them.", "calculated": {"the local density approximation": [{"method": "LDA", "program": "our DFT code", "notes": ["Its PAW files were made for PBE, and in tests two programs' LDA formation energies typically differed by 0.01 eV per atom, and by 0.02 in oxides."], "values": {"formation energy": -0.525}, "volume_above_measured_percent": -8.4, "vCPU_hours": 0.75, "longest_run": "Our DFT code, LDA relaxation (28 atoms, 36 k-points, 11 steps): 65 s on 16 vCPUs (Intel Xeon)"}], "GGAs": [{"method": "BLYP", "program": "our DFT code", "caution": "Some of these results are doubtful; see the notes after them.", "values": {"formation energy": -0.224}, "volume_above_measured_percent": 24.7, "vCPU_hours": 0.78, "longest_run": "Our DFT code, BLYP relaxation (28 atoms, 80 k-points, 2 steps): 56 s on 16 vCPUs (Intel Xeon)", "notes_on_the_results": {"notes": ["Its formation energy is from fcc Ag (space group Fm-3m), fcc Pd (space group Fm-3m, ferromagnetic in BLYP, unlike the real metal), solid I₂ (space group Cmce) and O₂ molecules."]}}, {"method": "PBE", "program": "VASP 6.6.1", "caution": "Some of these results are doubtful; see the notes after them.", "values": {"formation energy": -0.28}, "volume_above_measured_percent": 13.0, "notes_on_the_results": {"notes": ["Its formation energy is from fcc Ag (space group Fm-3m), fcc Pd (space group Fm-3m, ferromagnetic in PBE, unlike the real metal), solid I₂ (space group Cmce) and O₂ molecules."]}}, {"method": "PBE", "program": "our DFT code", "caution": "Some of these results are doubtful; see the notes after them.", "values": {"formation energy": -0.261}, "volume_above_measured_percent": 12.9, "vCPU_hours": 0.88, "longest_run": "Our DFT code, PBE relaxation (28 atoms, 3×3×3 k-mesh, 14 steps): 77 s on 16 vCPUs (Intel Xeon)"}, {"method": "PBEsol", "program": "our DFT code", "caution": "Some of these results are doubtful; see the notes after them.", "values": {"formation energy": -0.331}, "volume_above_measured_percent": 1.2, "vCPU_hours": 1.0, "longest_run": "Our DFT code, PBEsol relaxation (28 atoms, 3×3×3 k-mesh, 21 steps): 1.9 min on 16 vCPUs (Intel Xeon)"}, {"method": "PBEsol", "program": "VASP 6.6.1", "caution": "Some of these results are doubtful; see the notes after them.", "values": {"formation energy": -0.351}, "volume_above_measured_percent": 1.2, "notes_on_the_results": {"notes": ["Its formation energy is from fcc Ag (space group Fm-3m), fcc Pd (space group Fm-3m, ferromagnetic in PBEsol, unlike the real metal), solid I₂ (space group Cmce) and O₂ molecules."]}}, {"method": "revPBE", "program": "our DFT code", "caution": "Some of these results are doubtful; see the notes after them.", "values": {"formation energy": -0.141}, "volume_above_measured_percent": 29.9, "vCPU_hours": 0.58, "longest_run": "Our DFT code, revPBE single point with band energies (28 atoms, 3×3×3 k-mesh, bands at 107 k-points): 30 s on 16 vCPUs (Intel Xeon)", "notes_on_the_results": {"notes": ["Its formation energy is from fcc Ag (space group Fm-3m), fcc Pd (space group Fm-3m, ferromagnetic in revPBE, unlike the real metal), solid I₂ (space group Cmce) and O₂ molecules."]}}, {"method": "RPBE", "program": "our DFT code", "caution": "Some of these results are doubtful; see the notes after them.", "values": {"formation energy": -0.145}, "volume_above_measured_percent": 35.0, "vCPU_hours": 0.61, "longest_run": "Our DFT code, RPBE relaxation (28 atoms, 3×3×3 k-mesh, 14 steps): 46 s on 16 vCPUs (AMD EPYC)", "notes_on_the_results": {"notes": ["Its formation energy is from fcc Ag (space group Fm-3m), fcc Pd (space group Fm-3m, ferromagnetic in RPBE, unlike the real metal), solid I₂ (space group Cmce) and O₂ molecules."]}}], "GGAs with dispersion forces": [{"method": "BEEF-vdW", "program": "VASP 6.6.1", "values": {"formation energy": -0.284}, "volume_above_measured_percent": 12.7, "notes_on_the_results": {"notes": ["Its formation energy is from fcc Ag (space group Fm-3m), fcc Pd (space group Fm-3m, ferromagnetic in BEEF-vdW, unlike the real metal), solid I₂ (space group Cmce) and O₂ molecules."]}}, {"method": "optB86b-vdW", "program": "VASP 6.6.1", "values": {"formation energy": -0.376}, "volume_above_measured_percent": -2.2, "notes_on_the_results": {"notes": ["Its formation energy is from fcc Ag (space group Fm-3m), fcc Pd (space group Fm-3m, ferromagnetic in optB86b-vdW, unlike the real metal), solid I₂ (space group Cmce) and O₂ molecules."]}}, {"method": "optB88-vdW", "program": "VASP 6.6.1", "values": {"formation energy": -0.404}, "volume_above_measured_percent": -0.3, "notes_on_the_results": {"notes": ["Its formation energy is from fcc Ag (space group Fm-3m), fcc Pd (space group Fm-3m, ferromagnetic in optB88-vdW, unlike the real metal), solid I₂ (space group Cmce) and O₂ molecules."]}}, {"method": "PBE+D3", "program": "our DFT code", "values": {"formation energy": -0.293}, "volume_above_measured_percent": -0.2, "vCPU_hours": 0.7, "longest_run": "Our DFT code, PBE+D3 single point with band energies (28 atoms, 36 k-points, bands at 92 k-points): 42 s on 16 vCPUs (Intel Xeon)"}, {"method": "rev-vdW-DF2", "program": "VASP 6.6.1", "values": {"formation energy": -0.366}, "volume_above_measured_percent": -1.4, "notes_on_the_results": {"notes": ["Its formation energy is from fcc Ag (space group Fm-3m), fcc Pd (space group Fm-3m, ferromagnetic in rev-vdW-DF2, unlike the real metal), solid I₂ (space group Cmce) and O₂ molecules."]}}, {"method": "revPBE+D3", "program": "our DFT code", "values": {"formation energy": -0.207}, "volume_above_measured_percent": 0.2, "vCPU_hours": 0.34, "longest_run": "Our DFT code, revPBE+D3 single point with band energies (28 atoms, 36 k-points, bands at 117 k-points): 17 s on 16 vCPUs (AMD EPYC)"}, {"method": "rVV10", "program": "VASP 6.6.1", "values": {"formation energy": -0.401}, "volume_above_measured_percent": 1.3, "notes_on_the_results": {"notes": ["Its formation energy is from fcc Ag (space group Fm-3m), fcc Pd (space group Fm-3m, ferromagnetic in rVV10, unlike the real metal), solid I₂ (space group Cmce) and O₂ molecules."]}}, {"method": "vdW-DF-cx", "program": "VASP 6.6.1", "values": {"formation energy": -0.336}, "volume_above_measured_percent": -3.5}, {"method": "vdW-DF2", "program": "VASP 6.6.1", "values": {"formation energy": -0.399}, "volume_above_measured_percent": 11.1, "notes_on_the_results": {"notes": ["Its formation energy is from fcc Ag (space group Fm-3m), fcc Pd (space group Fm-3m, ferromagnetic in vdW-DF2, unlike the real metal), solid I₂ (space group Cmce) and O₂ molecules."]}}, {"method": "vdW-DF3-opt2", "program": "VASP 6.6.1", "values": {"formation energy": -0.398}, "volume_above_measured_percent": -2.8, "notes_on_the_results": {"notes": ["Its formation energy is from fcc Ag (space group Fm-3m), fcc Pd (space group Fm-3m, ferromagnetic in vdW-DF3-opt2, unlike the real metal), solid I₂ (space group Cmce) and O₂ molecules."]}}], "meta-GGAs": [{"method": "LAK", "program": "VASP 6.6.1", "values": {"formation energy": -0.44}, "volume_above_measured_percent": 5.3, "notes_on_the_results": {"notes": ["Its formation energy is from fcc Ag (space group Fm-3m), fcc Pd (space group Fm-3m, ferromagnetic in LAK, unlike the real metal), solid I₂ (space group Cmce) and O₂ molecules."]}}, {"method": "MS2", "program": "VASP 6.6.1", "values": {"formation energy": -0.332}, "volume_above_measured_percent": 0.6, "notes_on_the_results": {"notes": ["Its formation energy is from fcc Ag (space group Fm-3m), fcc Pd (space group Fm-3m, ferromagnetic in MS2, unlike the real metal), solid I₂ (space group Cmce) and O₂ molecules."]}}, {"method": "revTPSS", "program": "VASP 6.6.1", "notes": ["In our tests this functional took one or more elements, which it isn't run on, to energies that seem too low by over 0.1 eV per atom. A compound could do the same."], "caution": "Some of these results are doubtful; see the notes after them.", "values": {"formation energy": -0.242}, "volume_above_measured_percent": 5.5, "notes_on_the_results": {"notes": ["Its formation energy is from fcc Ag (space group Fm-3m), fcc Pd (space group Fm-3m, ferromagnetic in revTPSS, unlike the real metal), solid I₂ (space group Cmce) and O₂ molecules."]}}, {"method": "r²SCAN", "program": "our DFT code", "values": {"formation energy": -0.305, "cohesive energy": 2.9}, "volume_above_measured_percent": 1.0, "vCPU_hours": 0.57, "longest_run": "Our DFT code, r²SCAN single point with band energies (28 atoms, 3×3×3 k-mesh, bands at 52 k-points): 41 s on 16 vCPUs (Intel Xeon)", "notes_on_the_results": {"notes": ["Its formation energy is from fcc Ag (space group Fm-3m), fcc Pd (space group Fm-3m, ferromagnetic in r²SCAN, unlike the real metal; the moments lower it by about 10 meV per atom), solid I₂ (space group Cmce) and O₂ molecules."]}}, {"method": "r²SCAN", "program": "VASP 6.6.1", "values": {"formation energy": -0.339, "cohesive energy": 2.91}, "volume_above_measured_percent": 0.6, "notes_on_the_results": {"notes": ["Its formation energy is from fcc Ag (space group Fm-3m), fcc Pd (space group Fm-3m, ferromagnetic in r²SCAN, unlike the real metal; the moments lower it by about 10 meV per atom), solid I₂ (space group Cmce) and O₂ molecules."]}}, {"method": "r²SCAN+D3", "program": "our DFT code", "values": {"formation energy": -0.325}, "volume_above_measured_percent": -2.3, "vCPU_hours": 0.46, "longest_run": "Our DFT code, r²SCAN+D3 single point with band energies (28 atoms, 36 k-points, bands at 118 k-points): 22 s on 16 vCPUs (AMD EPYC)", "notes_on_the_results": {"notes": ["Its formation energy is from fcc Ag (space group Fm-3m), fcc Pd (space group Fm-3m, ferromagnetic in r²SCAN+D3, unlike the real metal; the moments lower it by about 10 meV per atom), solid I₂ (space group Cmce) and O₂ molecules."]}}, {"method": "r²SCAN+D4", "program": "our DFT code", "values": {"formation energy": -0.342}, "volume_above_measured_percent": -2.1, "vCPU_hours": 0.45, "longest_run": "Our DFT code, r²SCAN+D4 relaxation (28 atoms, 3×3×3 k-mesh, 11 steps): 24 s on 16 vCPUs (AMD EPYC)", "notes_on_the_results": {"notes": ["Its formation energy is from fcc Ag (space group Fm-3m), fcc Pd (space group Fm-3m, ferromagnetic in r²SCAN+D4, unlike the real metal; the moments lower it by about 10 meV per atom), solid I₂ (space group Cmce) and O₂ molecules."]}}, {"method": "r²SCAN+rVV10", "program": "our DFT code", "values": {"formation energy": -0.354, "cohesive energy": 3.04}, "volume_above_measured_percent": -3.7, "vCPU_hours": 0.63, "longest_run": "Our DFT code, r²SCAN+rVV10 single point with band energies (28 atoms, 36 k-points, bands at 52 k-points): 42 s on 16 vCPUs (Intel Xeon)", "notes_on_the_results": {"notes": ["Its formation energy is from fcc Ag (space group Fm-3m), fcc Pd (space group Fm-3m, ferromagnetic in r²SCAN+rVV10, unlike the real metal; the moments lower it by about 10 meV per atom), solid I₂ (space group Cmce) and O₂ molecules."]}}, {"method": "SCAN", "program": "VASP 6.6.1", "values": {"formation energy": -0.369}, "volume_above_measured_percent": -0.8, "notes_on_the_results": {"notes": ["Its formation energy is from fcc Ag (space group Fm-3m), fcc Pd (space group Fm-3m, ferromagnetic in SCAN, unlike the real metal), solid I₂ (space group Cmce) and O₂ molecules."]}}, {"method": "r²SCAN+rVV10, corrected for spin–orbit coupling", "program": "our DFT code", "structure_from": "r²SCAN+rVV10", "spin_orbit_shift_from": {"formation energy": "r²SCAN+rVV10+SOC in our DFT code"}, "values": {"formation energy": -0.341}, "vCPU_hours": 0.18, "longest_run": "Our DFT code, r²SCAN+rVV10+SOC single point with band energies (28 atoms, 18 k-points, bands at 13 k-points): 41 s on 16 vCPUs (AMD EPYC)", "notes_on_the_results": {"notes": ["Its formation energy is from fcc Ag (space group Fm-3m), fcc Pd (space group Fm-3m, ferromagnetic in r²SCAN+rVV10, unlike the real metal; the moments lower it by about 10 meV per atom), solid I₂ (space group Cmce) and O₂ molecules."]}}, {"method": "r²SCAN, corrected for spin–orbit coupling", "program": "our DFT code", "structure_from": "r²SCAN", "spin_orbit_shift_from": {"formation energy": "r²SCAN+SOC in our DFT code"}, "values": {"formation energy": -0.292}, "vCPU_hours": 0.11, "longest_run": "Our DFT code, r²SCAN+SOC single point with band energies (28 atoms, 18 k-points, bands at 14 k-points): 24 s on 16 vCPUs (AMD EPYC)", "notes_on_the_results": {"notes": ["Its formation energy is from fcc Ag (space group Fm-3m), fcc Pd (space group Fm-3m, ferromagnetic in r²SCAN, unlike the real metal; the moments lower it by about 10 meV per atom), solid I₂ (space group Cmce) and O₂ molecules."]}}], "hybrid functionals": [{"method": "B3LYP", "program": "our DFT code", "caution": "Some of these results are doubtful; see the notes after them.", "values": {"formation energy": -0.219}, "volume_above_measured_percent": 17.3, "vCPU_hours": 2.1, "longest_run": "Our DFT code, B3LYP relaxation (28 atoms, 12 k-points, 14 steps): 3.0 min on 16 vCPUs (AMD EPYC)", "notes_on_the_results": {"notes": ["Its formation energy is from fcc Ag (space group Fm-3m), fcc Pd (space group Fm-3m, ferromagnetic in the lowest state that our search found in B3LYP, unlike the real metal), solid I₂ (space group Cmce) and O₂ molecules."]}}, {"method": "HSE06", "program": "our DFT code", "caution": "Some of these results are doubtful; see the notes after them.", "values": {"formation energy": -0.21}, "volume_above_measured_percent": 7.5, "vCPU_hours": 1.6, "longest_run": "Our DFT code, HSE06 relaxation (28 atoms, 12 k-points, 13 steps): 2.1 min on 16 vCPUs (AMD EPYC)", "notes_on_the_results": {"notes": ["Its formation energy is from fcc Ag (space group Fm-3m), fcc Pd (space group Fm-3m, ferromagnetic in the lowest state that our search found in HSE06, unlike the real metal; the moments lower it by about 50 meV per atom), solid I₂ (space group Cmce) and O₂ molecules."]}}, {"method": "HSE06", "program": "VASP 6.6.1", "caution": "Some of these results are doubtful; see the notes after them.", "values": {"formation energy": -0.239}, "volume_above_measured_percent": 8.6, "notes_on_the_results": {"notes": ["Its formation energy is from fcc Ag (space group Fm-3m), fcc Pd (space group Fm-3m, ferromagnetic in the lowest state that our search found in HSE06, unlike the real metal; the moments lower it by about 50 meV per atom), solid I₂ (space group Cmce) and O₂ molecules."]}}, {"method": "HSE06+D3", "program": "our DFT code", "values": {"formation energy": -0.228}, "volume_above_measured_percent": -3.0, "vCPU_hours": 1.8, "longest_run": "Our DFT code, HSE06+D3 relaxation (28 atoms, 12 k-points, 10 steps): 2.4 min on 16 vCPUs (AMD EPYC)", "notes_on_the_results": {"notes": ["Its formation energy is from fcc Ag (space group Fm-3m), fcc Pd (space group Fm-3m, ferromagnetic in the lowest state that our search found in HSE06+D3, unlike the real metal; the moments lower it by about 50 meV per atom), solid I₂ (space group Cmce) and O₂ molecules."]}}, {"method": "HSEsol", "program": "our DFT code", "values": {"formation energy": -0.27}, "volume_above_measured_percent": -1.2, "vCPU_hours": 10, "longest_run": "Our DFT code, HSEsol relaxation (28 atoms, 12 k-points, 13 steps): 29 min on 16 vCPUs (AMD EPYC)", "notes_on_the_results": {"notes": ["Its formation energy is from fcc Ag (space group Fm-3m), fcc Pd (space group Fm-3m, ferromagnetic in the lowest state that our search found in HSEsol, unlike the real metal), solid I₂ (space group Cmce) and O₂ molecules."]}}, {"method": "PBE0", "program": "our DFT code", "values": {"formation energy": -0.219}, "volume_above_measured_percent": 7.0, "vCPU_hours": 1.5, "longest_run": "Our DFT code, PBE0 relaxation (28 atoms, 12 k-points, 12 steps): 2.3 min on 16 vCPUs (AMD EPYC)", "notes_on_the_results": {"notes": ["Its formation energy is from fcc Ag (space group Fm-3m), fcc Pd (space group Fm-3m, ferromagnetic in the lowest state that our search found in PBE0, unlike the real metal), solid I₂ (space group Cmce) and O₂ molecules."]}}, {"method": "r²SCAN0", "program": "our DFT code", "values": {"formation energy": -0.25}, "volume_above_measured_percent": 0.6, "vCPU_hours": 1.9, "longest_run": "Our DFT code, r²SCAN0 relaxation (28 atoms, 12 k-points, 9 steps): 1.8 min on 16 vCPUs (AMD EPYC)", "notes_on_the_results": {"notes": ["Its formation energy is from fcc Ag (space group Fm-3m), fcc Pd (space group Fm-3m, ferromagnetic in the lowest state that our search found in r²SCAN0, unlike the real metal), solid I₂ (space group Cmce) and O₂ molecules."]}}, {"method": "r²SCANh", "program": "our DFT code", "values": {"formation energy": -0.28}, "volume_above_measured_percent": 0.7, "vCPU_hours": 1.5, "longest_run": "Our DFT code, r²SCANh relaxation (28 atoms, 12 k-points, 9 steps): 2.5 min on 16 vCPUs (AMD EPYC)", "notes_on_the_results": {"notes": ["Its formation energy is from fcc Ag (space group Fm-3m), fcc Pd (space group Fm-3m, ferromagnetic in the lowest state that our search found in r²SCANh, unlike the real metal), solid I₂ (space group Cmce) and O₂ molecules."]}}, {"method": "HSE06, corrected for spin–orbit coupling", "program": "our DFT code", "structure_from": "HSE06", "spin_orbit_shift_from": {"formation energy": "r²SCAN+SOC in our DFT code"}, "caution": "Some of these results are doubtful; see the notes after them.", "values": {"formation energy": -0.197}, "vCPU_hours": 1.6, "longest_run": "Our DFT code, HSE06+SOC single point with band energies (28 atoms, 8 k-points, bands at 1 k-point): 2.9 min on 32 vCPUs (Intel Xeon)", "notes_on_the_results": {"notes": ["Its formation energy is from fcc Ag (space group Fm-3m), fcc Pd (space group Fm-3m, ferromagnetic in the lowest state that our search found in HSE06, unlike the real metal; the moments lower it by about 50 meV per atom), solid I₂ (space group Cmce) and O₂ molecules."]}}]}, "without_a_value": [{"methods": ["AM05 in VASP"], "why": "It ran, and gave no value of this that we count. Its report says: Elemental O couldn't be calculated in AM05, so there is no formation energy."}, {"methods": ["r²SCAN in ABINIT"]}, {"methods": ["r²SCAN-L in VASP"], "why": "Our set-up doesn't run it."}, {"methods": ["OFR2 in VASP"], "why": "Our set-up doesn't run it."}], "notes_on_the_results": {"notes_on_several_methods": [{"methods": ["BLYP", "PBE", "PBEsol", "revPBE", "RPBE", "revTPSS", "B3LYP", "HSE06", "HSE06, corrected for spin–orbit coupling"], "note": "Its relaxation moved far from the starting structure, so its bonding may differ from the real crystal's."}]}}